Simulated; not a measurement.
{"formula": "NaBiW2O8", "space_group": "I-4", "property": "Bader charges", "method": {"name": "r²SCAN, with Bader's analysis of the density", "program": "our DFT code", "known_error": "In our tests on over 100 crystals, our DFT code's and VASP's mean charges of an element differed by 0.01 e in the median, and by about 0.3 e at most, in perchlorates, where our DFT code's match a calculation with all the electrons."}, "notes": ["A Bader charge is not an oxidation state: in a salt it's usually smaller, and in an alloy it also counts how the atoms share the space.", "Our own script averages the atoms' charges, and gives any maximum of the density on a bond between two like atoms of a non-metal or metalloid to those atoms.", "The values leave out spin–orbit coupling.", "The remaining notes are on the crystal's structure and ground state.", "With spin–orbit coupling a gap in r²SCAN is usually too narrow, so it needn't be nearer the real one than the gap without."], "values": {"mean_charges_e": {"Na": 0.9, "Bi": 2.16, "W": 2.99, "O": -1.13}, "mean_basin_volumes_Å3": {"Na": 8.2, "Bi": 16.4, "W": 10.1, "O": 14.3}}, "structure": {"cell": {"a": 5.277, "c": 11.406}, "sites": [["Na", "2a", 0, 0, 0], ["Bi", "2c", 0, 0.5, 0.25], ["W", "2b", 0, 0, 0.5], ["W", "2d", 0, 0.5, 0.75], ["O", "8g", 0.1497, 0.238, 0.4123], ["O", "8g", 0.1572, 0.7395, 0.834]], "relaxed_in": "r²SCAN", "starting_structure": "a calculated one from the Materials Project"}, "ground_state": {"method": "r²SCAN", "program": "our DFT code", "energy_above_hull_meV_per_atom": 0, "magnetic_order": "none"}, "notes_on_the_results": {"notes": ["The remaining notes are on the crystal's structure and ground state.", "Without spin–orbit coupling, a wide gap in r²SCAN of an oxide of Bi is typically within about 10% of the measured edge of absorption."]}, "run_times": {"this_property": ["Our DFT code, r²SCAN single point with Bader charges (12 atoms, 245 k-points): 21 s on 4 vCPUs (Intel Xeon)."]}}